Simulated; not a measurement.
{"formula": "MnRhO4", "space_group": "I4_1md", "property": "magnetic ordering temperature, exchange couplings and magnons", "method": {"name": "r²SCAN linear response, with a classical Monte Carlo", "program": "The DFT code and UppASD 6.0.2"}, "notes": ["These values belong to the calculated collinear order, which may well not be the real one, and another order would have others.", "The spins are turned slightly, with all the electrons free to relax, and the energy is mapped on E = −Σ J e·e over pairs of unit vectors, so a positive J favours parallel spins.", "The response leaves out the U with which the crystal was relaxed.", "The model leaves out anisotropy, which can hold a collinear order against a small gain.", "The Curie–Weiss temperature is much rougher than an ordering temperature, and can have the wrong sign where couplings compete.", "A coupling's neighbours are the number of such pairs that an atom of its first site has, on average.", "An element's sites are numbered as they come in the structure.", "The remaining notes are on the crystal's structure and ground state.", "r²SCAN+U can choose the wrong magnetic order, or give one to a crystal that really has none."], "caution": "Some of these results are doubtful; see the notes after them.", "structure": {"cell": {"a": 6.297, "c": 5.968}, "sites": [["Mn", "4a", 0, 0, 0], ["Rh", "4a", 0, 0, 0.5006], ["O", "8b", 0, 0.196, 0.2401], ["O", "8b", 0, 0.1943, 0.7579]], "relaxed_in": "r²SCAN+U (U = 1.7 eV on Mn)", "starting_structure": "a calculated one from the Alexandria database"}, "values": {"curie_temperature_K": null, "mean_field_temperature_K": null, "curie_weiss_temperature_K": -11, "model_keeps_the_order": false, "magnon_bandwidth_meV": null, "mean_spins_with_what_they_induce_μB": {"Mn": 2.0}, "chief_couplings": [{"pair": "Mn–Mn", "distance_Å": 3.48, "neighbours": 4, "J_meV": -8.1}, {"pair": "Mn–Mn", "distance_Å": 5.36, "neighbours": 8, "J_meV": 0.9}, {"pair": "Mn–Mn", "distance_Å": 5.97, "neighbours": 2, "J_meV": 1.1}, {"pair": "Mn–Mn", "distance_Å": 6.3, "neighbours": 2, "J_meV": 3.3}, {"pair": "Mn–Mn", "distance_Å": 6.3, "neighbours": 2, "J_meV": 0.7}, {"pair": "Mn–Mn", "distance_Å": 7.2, "neighbours": 8, "J_meV": 0.5}, {"pair": "Mn–Mn", "distance_Å": 8.68, "neighbours": 4, "J_meV": 0.32}, {"pair": "Mn–Mn", "distance_Å": 8.68, "neighbours": 4, "J_meV": 0.16}]}, "ground_state": {"method": "r²SCAN+U", "program": "dft", "energy_above_hull_meV_per_atom": 22, "magnetic_order": "ferrimagnetic"}, "notes_on_the_results": {"notes": ["An oxide or a halide without a gap is often a false metal, whose couplings can be far from the real crystal's.", "In this calculation it is a metal. The moments on Rh (0.49 μB) and O2 (0.12 μB) count as induced, and not as spins. Induced moments are by Hirshfeld's partitioning.", "All of one atom's couplings add up to: Mn −2.80 meV. The model fades them out between 12 and 24 Å, and each sum is of the faded ones, though the chief couplings are given whole. Couplings that aren't listed change these sums markedly.", "Cooled in UppASD, the model ends in another collinear order, 24 meV per spin below this order. In that state the Mn–Mn pairs at 3.48 Å that are parallel in this order have a mean cosine of −1.00, and the Mn–Mn pairs at 7.20 Å that are parallel in this order have a mean cosine of −1.00.", "In a classical Monte Carlo (UppASD) the cooled state orders at 129 K, against 174 K in mean field. Since that state isn't the collinear order that was calculated, neither of its temperatures is given as a value. Couplings from small turns may not hold so far from the calculated order, so they suggest only that turning some spins would lower it.", "The response is on a k-mesh of 729 points, with a smearing of 0.1 eV.", "A metal's distant couplings converge slowly. In our test on 142 metals of up to 16 atoms, by the force theorem, a k-mesh 1.5 times as fine, with the couplings faded out by 36 Å, changed the mean-field temperature by a median 1%. It changed those stiffnesses and magnon speeds that we would give as values by a median 3%, and one in ten by over 14%, and it reversed the order's stability against small turns in 9 of the metals.", "The remaining notes are on the crystal's structure and ground state.", "The crystal comes out as a metal with its U, which suits insulators: a U favours moments, and an order of charges or orbitals that would open a gap can be missed.", "The ground state leaves out spin–orbit coupling, which is strong on Rh, and can change or remove the moments, and with them the order and any gap."]}, "run_times": {"this_property": ["r²SCAN single point (12 atoms, 5×5×5 k-mesh, spin-polarised, light settings): 21 s on 4 vCPUs (AMD EPYC).", "r²SCAN single point with exchange couplings (12 atoms, 9×9×9 k-mesh, spin-polarised): 21 min on 8 vCPUs (Intel Xeon).", "UppASD, classical Heisenberg Monte Carlo temperature scan with the model's ground state (2 spins and 1,004 couplings per cell, supercells of some thousands of spins): 6.2 min on 2 vCPUs (AMD EPYC).", "Together these used 3.1 vCPU-hours."]}}